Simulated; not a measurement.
{"formula": "Li2SrSnS4", "space_group": "I-42m", "property": "Pockels effect", "method": {"name": "r²SCAN perturbation theory for χ⁽²⁾, the Raman tensors, the Born charges and the vibrations at Γ, in a clamped cell at 0 K and at low optical frequency", "program": "The DFT code, with our own scripts for combining those by Veithen, Gonze and Ghosez's formula", "known_error": "In our tests on ten bulk crystals with gaps over 1.5 eV in r²SCAN, a main entry was typically 16% from the measured one and 0.6 to 1.3 times it, but three or four times off against films of AlN and GaN, and other entries were rougher."}, "notes": ["r is in Voigt's notation, with x, y and z along a, b and c. Symmetry gives the entries that aren't listed, and all change sign in the inverted crystal.", "Each largest value is over all polarisations of the light and directions of the field. The field's sense, which isn't given, is the one that makes r positive, and its parts' signs follow that.", "A field E changes the refractive index n by −n³rE/2.", "The values leave out spin–orbit coupling.", "The remaining notes are on the crystal's structure and ground state.", "The gap in r²SCAN is typically 20 to 30% too narrow, by our tests."], "structure": {"cell": {"a": 6.693, "c": 8.011}, "sites": [["Li", "4d", 0, 0.5, 0.25], ["Sr", "2a", 0, 0, 0], ["Sn", "2b", 0, 0, 0.5], ["S", "8i", 0.2074, 0.2074, 0.3289]], "relaxed_in": "r²SCAN", "starting_structure": "a measured one from the Crystallography Open Database"}, "values": {"largest_r_pm_per_V": 2.31, "largest_n3r_pm_per_V": 23.4, "largest_n3r_over_the_permittivity_along_the_field_pm_per_V": 2.28, "of_the_largest_r": {"light_polarised": "at θ = 68° from z and φ = 45° from x", "field": "at θ = 32° from z and φ = 45° from x", "electrons_part_pm_per_V": 1.61, "ions_part_pm_per_V": 0.7, "clamped_permittivity_along_the_field": 10.4, "vibrations_that_give_most": [{"frequency_cm-1": 181, "part_pm_per_V": 1.49, "kinetic_energy": "71% on S and 25% on Sn"}, {"frequency_cm-1": 362, "part_pm_per_V": -0.63, "kinetic_energy": "83% on S and 17% on Sn"}]}, "of_the_largest_n3r_over_the_permittivity": {"light_polarised": "at θ = 61° from z and φ = 45° from x", "field": "at θ = 48° from z and φ = 45° from x", "refractive_index": 2.159, "r_pm_per_V": 2.28, "electrons_part_pm_per_V": 1.68, "ions_part_pm_per_V": 0.6, "clamped_permittivity_along_the_field": 10.1, "vibrations_that_give_most": [{"frequency_cm-1": 181, "part_pm_per_V": 1.05, "kinetic_energy": "71% on S and 25% on Sn"}, {"frequency_cm-1": 158, "part_pm_per_V": 0.52, "kinetic_energy": "83% on S"}]}, "r_pm_per_V": {"r63": 2.28, "r41": 1.77}, "electrons_parts_pm_per_V": {"r63": 1.45, "r41": 1.49}, "ions_parts_pm_per_V": {"r63": 0.83, "r41": 0.28}, "refractive_indices_for_light_polarised": {"across c": 2.166, "along c": 2.139}}, "ground_state": {"method": "r²SCAN", "program": "dft", "energy_above_hull_meV_per_atom": 0, "magnetic_order": "none"}, "notes_on_the_results": {"notes": ["The electrons' response keeps r²SCAN's own gap, which is about 3.0 eV on its k-mesh, though a mesh can miss the band edges. The cell is clamped, as above its acoustic resonances, so the part that a piezoelectric strain adds is left out.", "The product n³r is largest for about the same light and field as r."]}, "run_times": {"this_property": ["r²SCAN DFPT Raman tensors and χ⁽²⁾ with their ground state (8 atoms, 4×4×4 k-mesh, further k-points of its own for the field's response): 22 s on 16 vCPUs (AMD EPYC).", "r²SCAN DFPT Γ-point phonons, permittivity and Born charges with their ground state (8 atoms, 5×5×5 k-mesh, further k-points of its own for the field's response): 12 s on 16 vCPUs (AMD EPYC).", "Together these used 9.1 vCPU-minutes."]}}